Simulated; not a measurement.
{"formula": "RbSc5Se8", "space_group": "C2/m", "property": "effective masses", "method": {"name": "r²SCAN+rVV10 without spin–orbit coupling or phonons, as the bare bands' conductivity masses, averaged over each edge's carriers at 300 K", "program": "The DFT code and BoltzTraP2 26.3.1", "known_error": "In our tests against HSE06 with spin–orbit coupling, r²SCAN's mean masses were 8% off for the electrons of 12 semiconductors and 13% off for the holes of nine, which were mostly too light."}, "notes": ["A carrier's mass is the harmonic mean over directions.", "The distance to the next band is the least at one k-point, among the states within 0.1 eV of the edge.", "Coordinates of k are in the reciprocal axes of the conventional cell.", "The remaining notes are on the crystal's structure and ground state.", "The gap in r²SCAN+rVV10 is typically 20 to 30% too narrow, by our tests."], "caution": "Some of these results are doubtful; see the notes after them.", "structure": {"cell": {"a": 19.843, "b": 3.873, "c": 9.534, "beta": 104.23}, "sites": [["Rb", "2a", 0, 0, 0], ["Sc", "2d", 0, 0.5, 0.5], ["Sc", "4i", 0.156, 0, 0.4663], ["Sc", "4i", 0.2042, 0, 0.8441], ["Se", "4i", 0.0763, 0, 0.6577], ["Se", "4i", 0.2653, 0, 0.3452], ["Se", "4i", 0.3335, 0, 0.0037], ["Se", "4i", 0.4162, 0, 0.6858]], "relaxed_in": "r²SCAN+rVV10", "starting_structure": "a calculated one from the Alexandria database"}, "values": {"electron_mass_mₑ": 1.1, "electron_masses_by_direction_mₑ": {"along b": 0.67, "at 3° from a": 1.1, "at 3° from the normal to the ab plane": 2.6}, "electron_density_of_states_mass_mₑ": 2.3, "effective_density_of_conduction_states_at_300_K_per_cm3": 8.8e+19, "conduction_bottom_at": "zone-boundary point k = (0.5, 0.5, −0.5)", "distance_to_the_next_conduction_band_eV": 0.24, "hole_mass_mₑ": 0.59, "hole_masses_by_direction_mₑ": {"at 7° from c": 2.8, "across that direction": 0.42}, "hole_density_of_states_mass_mₑ": 0.95, "effective_density_of_valence_states_at_300_K_per_cm3": 2.3e+19, "valence_top_at": "Γ", "distance_to_the_next_valence_band_eV": 0.0}, "ground_state": {"method": "r²SCAN+rVV10", "program": "dft", "energy_above_hull_meV_per_atom": 0, "magnetic_order": "none"}, "notes_on_the_results": {"notes": ["HSE06 puts the conduction bottom at zone-boundary point k = (1, 0, 0), so the electrons' masses may differ from these."]}, "run_times": {"this_property": ["r²SCAN+rVV10 single point with band energies, 6 runs (14 atoms, 24 k-points): from 14 s (bands at 60 k-points) to 41 s (bands at 320 k-points) on 16 vCPUs (Intel Xeon), summing to 2.7 min.", "BoltzTraP2, band interpolation and Boltzmann transport (14 atoms, 5 bands, 712 irreducible k-points): 25 s on 4 vCPUs (Intel Xeon).", "Together these used 45 vCPU-minutes."]}}